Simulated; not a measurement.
{"formula": "Ce3Si6N11", "space_group": "P4bm", "property": "a calculation that gave no result", "of": {"calculation": "the dielectric response"}, "method": {"name": "the dielectric response, for the crystal as relaxed in r²SCAN", "program": "dft"}, "notes": ["Perturbation theory here doesn't take r²SCAN with spin. So this calculation moves atoms for the vibrations and the Born charges, and takes the electronic permittivity from HSE06, or failing that from PBEsol. It also repeats the whole in PBEsol, for comparison.", "The remaining notes are on the crystal's structure and ground state.", "r²SCAN leaves the 4f electron of trivalent Ce at the Fermi level, which can make an insulator a metal. A partly filled 4f shell has several states in r²SCAN, and a calculation can end in one that is up to 0.1 eV per atom above the lowest.", "Beside the open 4f shell of trivalent Ce, Eu or Yb, the gap in r²SCAN usually opens at the 4f levels, and was 4 to 8 times too narrow in our tests on five oxides.", "r²SCAN can choose the wrong magnetic order, or give one to a crystal that really has none."], "caution": "The crystal's structure or ground state is in some doubt; see the notes after the results.", "structure": {"cell": {"a": 10.133, "c": 4.853}, "sites": [["Ce", "2a", 0, 0, 0], ["Ce", "4c", 0.1805, 0.6805, 0.0052], ["Si", "4c", 0.3827, 0.8827, 0.0469], ["Si", "8d", 0.0787, 0.2093, 0.5357], ["N", "2b", 0.5, 0, 0.0719], ["N", "4c", 0.3465, 0.8465, 0.7], ["N", "8d", 0.0749, 0.2312, 0.1832], ["N", "8d", 0.0797, 0.8215, 0.6457]], "relaxed_in": "r²SCAN", "starting_structure": "a calculated one from the Materials Project"}, "ground_state": {"method": "r²SCAN", "program": "dft", "energy_above_hull_meV_per_atom": 0, "magnetic_order": "ferromagnetic", "kind_of_order_is_decided_in_this_method": false}, "notes_on_the_results": {"notes": ["The electrons did not reach self-consistency.", "The remaining notes are on the crystal's structure and ground state.", "A distortion to a lower symmetry shifts atoms by up to 0.01 Å, which is averaged out in the structure that is given."]}, "run_times": {"this_calculation": ["r²SCAN single point with Berry-phase polarisation, 10 runs (40 atoms, 128 k-points, spin-polarised): 13 to 27 min each on 16 vCPUs, summing to 3.1 h.", "r²SCAN single point with Berry-phase polarisation (40 atoms, 128 k-points, spin-polarised): 12 min on 32 vCPUs (AMD EPYC).", "r²SCAN single point with Berry-phase polarisation, with its SCF unconverged, 27 runs (40 atoms, 128 k-points, spin-polarised): 12 to 27 min each on 16 vCPUs, summing to 8.0 h.", "Together these used 184 vCPU-hours."]}}